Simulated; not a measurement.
{"series": "Exchange of hydroxide, oxide or water for HSO₄⁻, and a proton, to give Hf(IV) with 1 × sulfate, at a net charge of q", "what_changes": "the net charge q, by protons", "about": "These values are gathered from the members' own records, and the series may have further members that aren't given here. A pair of members is compared in the methods that have both. The methods disagree on it if two put it in opposite orders, each by more than any stated margin, and it's otherwise too close to tell if one is within that margin. Signs are counted likewise. A percentage is null where the mean size is within the margin. Agreement between methods doesn't show that they're right.", "quantities": [{"quantity": "log₁₀ K of exchange, with 12 outer waters", "methods_and_checks": ["Single points in def2-TZVPD and SMD water, with any CCSD(T) in a local approximation (DLPNO) and near its basis limit, on B3LYP-D4's structures and vibrations of the lowest forms that a learned potential proposed, at 25 °C. Any CCSD(T) has ωB97M-V's outer waters. All methods share their arrangements, which scatter by about 6 kJ/mol a solute, so small differences between members may be chance. We found too few measured constants of this sort to check it. As a rough guide, this is the check of our binding constants. Against 553 binding constants that were measured, or follow from measured constants, ωB97M-V's values with 12 outer waters were 2.5 powers of ten off on average (50% of their mean size), with a mean error of +1.8."], "members": [{"member": "q = +2", "note": "[Hf(OH)₂(H₂O)₆]²⁺ + HSO₄⁻ + H⁺ ⇌ [Hf(SO₄)(H₂O)₇]²⁺ + H₂O.", "ωB97M-V": 9.3, "PBE0-D3(BJ)": 8.1, "r²SCAN-D4": 6.6, "CCSD(T)": 9.1}, {"member": "q = 0", "note": "[Hf(OH)₄(H₂O)₂] + HSO₄⁻ + H⁺ ⇌ [Hf(SO₄)(OH)₂(H₂O)₃] + H₂O.", "ωB97M-V": 11.2, "PBE0-D3(BJ)": 10.5, "r²SCAN-D4": 8.6, "CCSD(T)": 11.4}], "agreement": {"margin": 0.5, "all methods": {"on_each_member's_sign": {"agree": 2, "disagree": 0}, "on_each_pair's_order": {"agree": 1, "disagree": 0}}, "PBE0-D3(BJ) against ωB97M-V": {"on_each_member's_sign": {"agree": 2, "disagree": 0}, "on_each_pair's_order": {"agree": 1, "disagree": 0}, "mean_difference": -0.95, "mean_absolute_difference_as_percent_of_the_mean_size": 9.3, "mean_absolute_difference_in_changes_between_members_as_percent_of_their_mean_size": 26.3}, "r²SCAN-D4 against ωB97M-V": {"on_each_member's_sign": {"agree": 2, "disagree": 0}, "on_each_pair's_order": {"agree": 1, "disagree": 0}, "mean_difference": -2.65, "mean_absolute_difference_as_percent_of_the_mean_size": 25.9, "mean_absolute_difference_in_changes_between_members_as_percent_of_their_mean_size": 5.3}, "CCSD(T) against ωB97M-V": {"on_each_member's_sign": {"agree": 2, "disagree": 0}, "on_each_pair's_order": {"agree": 1, "disagree": 0}, "mean_difference": 0.0, "mean_absolute_difference_as_percent_of_the_mean_size": 2.0, "mean_absolute_difference_in_changes_between_members_as_percent_of_their_mean_size": 21.1}}}, {"quantity": "log₁₀ K of exchange, with no outer waters", "methods_and_checks": ["Single points in def2-TZVPD and SMD water, with any CCSD(T) in a local approximation (DLPNO) and near its basis limit, on B3LYP-D4's structures and vibrations of the lowest forms that a learned potential proposed, at 25 °C. Each species' form was chosen by ωB97M-V, allowing for outer waters, and so needn't be its lowest without them, or in another method. We found too few measured constants of this sort to check it. As a rough guide, this is the check of our binding constants. Against 553 binding constants that were measured, or follow from measured constants, ωB97M-V's values with no outer waters were 9.3 powers of ten off on average (185% of their mean size), with a mean error of +9.3."], "members": [{"member": "q = +2", "note": "[Hf(OH)₂(H₂O)₆]²⁺ + HSO₄⁻ + H⁺ ⇌ [Hf(SO₄)(H₂O)₇]²⁺ + H₂O.", "ωB97M-V": 2.9, "PBE0-D3(BJ)": 6.1, "r²SCAN-D4": 4.1, "LC-ωPBE-D3(BJ)": 6.8, "CCSD(T)": 4.4}, {"member": "q = 0", "note": "[Hf(OH)₄(H₂O)₂] + HSO₄⁻ + H⁺ ⇌ [Hf(SO₄)(OH)₂(H₂O)₃] + H₂O.", "ωB97M-V": 9.2, "PBE0-D3(BJ)": 12.3, "r²SCAN-D4": 10.7, "LC-ωPBE-D3(BJ)": 12.5, "CCSD(T)": 11.1}], "agreement": {"margin": 0.5, "all methods": {"on_each_member's_sign": {"agree": 2, "disagree": 0}, "on_each_pair's_order": {"agree": 1, "disagree": 0}}, "PBE0-D3(BJ) against ωB97M-V": {"on_each_member's_sign": {"agree": 2, "disagree": 0}, "on_each_pair's_order": {"agree": 1, "disagree": 0}, "mean_difference": 3.15, "mean_absolute_difference_as_percent_of_the_mean_size": 52.1, "mean_absolute_difference_in_changes_between_members_as_percent_of_their_mean_size": 1.6}, "r²SCAN-D4 against ωB97M-V": {"on_each_member's_sign": {"agree": 2, "disagree": 0}, "on_each_pair's_order": {"agree": 1, "disagree": 0}, "mean_difference": 1.35, "mean_absolute_difference_as_percent_of_the_mean_size": 22.3, "mean_absolute_difference_in_changes_between_members_as_percent_of_their_mean_size": 4.8}, "LC-ωPBE-D3(BJ) against ωB97M-V": {"on_each_member's_sign": {"agree": 2, "disagree": 0}, "on_each_pair's_order": {"agree": 1, "disagree": 0}, "mean_difference": 3.6, "mean_absolute_difference_as_percent_of_the_mean_size": 59.5, "mean_absolute_difference_in_changes_between_members_as_percent_of_their_mean_size": 9.5}, "CCSD(T) against ωB97M-V": {"on_each_member's_sign": {"agree": 2, "disagree": 0}, "on_each_pair's_order": {"agree": 1, "disagree": 0}, "mean_difference": 1.7, "mean_absolute_difference_as_percent_of_the_mean_size": 28.1, "mean_absolute_difference_in_changes_between_members_as_percent_of_their_mean_size": 6.3}}}, {"quantity": "the product's shortest bond from the centre to that ligand, in Å", "methods_and_checks": ["B3LYP-D4 in C-PCM water, with no outer waters. Each species' form was chosen by ωB97M-V, allowing for outer waters, and so needn't be its lowest without them, or in another method."], "members": [{"member": "q = +2", "note": "In [Hf(SO₄)(H₂O)₇]²⁺.", "B3LYP-D4": 2.072}, {"member": "q = 0", "note": "In [Hf(SO₄)(OH)₂(H₂O)₃].", "B3LYP-D4": 2.12}]}]}